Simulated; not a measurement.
{"formula": "Mn2ZrGe4O12", "space_group": "P4/nbm", "property": "relaxed structure and formation energy", "method": {"name": "r²SCAN+U (U = 1.7 eV on Mn)", "program": "dft", "known_error": "On oxides and halides with a U in our tests, it missed measured formation enthalpies by 0.03 eV per atom and volumes by 1% on average. Its competing phases and elements may have used any of our builds. Put on one zero, their energies agreed within 0.13 meV per atom in nine of ten, but about one magnetic run in fifty ended in another state."}, "notes": ["A learned potential took the relaxation's first steps, and DFT finished it. No distortion of lower symmetry was looked for, except any that an order of spins or orbitals brings, so the crystal may be unstable against one.", "The hull is built from a list of measured and predicted phases of these elements, in the same method. Most of those were relaxed by a learned potential and then loosely by DFT, which in a few left the potential's cell as it was.", "The energies of the metals with a U, and of O₂, F₂ and Cl₂, each have a shift that is fitted to measured formation enthalpies.", "A label such as O1 counts that element's sites, in the structure's order.", "Our list of phases has no other structure of this formula, so none was compared.", "In our tests on oxides of divalent Mn or Ni, the gap in r²SCAN with a U was mostly too narrow, by up to 1.8 eV.", "r²SCAN+U can choose the wrong magnetic order, or give one to a crystal that really has none."], "values": {"formation_energy_eV_per_atom": -2.279, "energy_above_hull_meV_per_atom": 0, "band_gap_eV": 2.37, "gap_is_direct": true, "least_direct_gap_eV": 2.37, "density_g_per_cm3": 4.97, "volume_Å3_per_atom": 12.01, "magnetic_order": "antiferromagnetic", "kind_of_order_is_decided_in_this_method": true, "net_moment_μB_per_formula_unit": 0.0, "dimensions_of_bonding": 3, "is_polar": false, "nearest_neighbours_Å": {"Ge–O": 1.73, "Mn–O": 2.12, "Zr–O": 2.21}, "neighbours": {"Mn": "6 O (4 at 2.12 and 2 at 2.38 Å) [MnO₆ octahedron, uneven bonds, angles 78 to 102°]", "Zr": "8 O at 2.21 Å [ZrO₈ square antiprism]", "Ge": "4 O (2 at 1.73 and 2 at 1.79 Å) [GeO₄ tetrahedron, angles 106 to 120°]", "O1": "2 Ge at 1.79 Å (127° apart) and 1 Mn at 2.38 Å", "O2": "1 Ge at 1.73 Å, 1 Mn at 2.12 Å and 1 Zr at 2.21 Å"}, "shortest_distances_of_other_pairs_Å": {"Ge–Ge": 3.2, "Mn–Zr": 3.42, "Mn–Ge": 3.44, "Zr–Ge": 3.55}, "lowest_mixture_of_other_formulas": [{"formula": "MnGeO3", "space_group": "R-3", "share_of_atoms": 0.526, "formation_energy_eV_per_atom": -1.996, "structure_is_from": "the Materials Project"}, {"formula": "ZrGeO4", "space_group": "I4_1/a", "share_of_atoms": 0.316, "formation_energy_eV_per_atom": -2.899, "structure_is_from": "the Materials Project"}, {"formula": "GeO2", "space_group": "P4_2/mnm", "share_of_atoms": 0.158, "formation_energy_eV_per_atom": -1.917, "structure_is_from": "the Materials Project"}], "energy_above_that_mixture_meV_per_atom": -10}, "structure": {"origin_choice": 2, "cell": {"a": 9.684, "c": 4.866}, "sites": [["Mn", "4e", 0, 0, 0], ["Zr", "2a", 0.25, 0.25, 0], ["Ge", "8l", 0.5165, 0.25, 0.5], ["O", "8m", 0.1264, 0.8736, 0.3361], ["O", "16n", 0.073, 0.1683, 0.2374]], "relaxed_in": "r²SCAN+U (U = 1.7 eV on Mn)", "before_relaxation": {"source": "a calculated one from the Open Quantum Materials Database", "space_group": "P4/nbm", "origin_choice": 2, "cell": {"a": 9.665, "c": 4.857}, "sites": [["Mn", "4e", 0, 0, 0], ["Zr", "2a", 0.25, 0.25, 0], ["Ge", "8l", 0.5167, 0.25, 0.5], ["O", "8m", 0.1282, 0.8718, 0.3266], ["O", "16n", 0.0736, 0.1659, 0.2383]]}}, "notes_on_the_results": {"notes": ["Through its 6 O, Mn shares edges with 2 Zr, and corners with 8 Ge. Through its 8 O, Zr shares edges with 4 Mn, and corners with 8 Ge. Through its 4 O, Ge shares corners with 4 Mn, 2 Zr and 2 Ge (Ge–O–Ge 127°).", "The formation energy is relative to Mn's fitted energy, ω-Zr (not its usual form), diamond Ge and O₂'s fitted energy.", "The relaxed crystal is itself among the listed phases, one from OQMD.", "Occupations of the d shells' natural orbitals, out of 1 for each spin, with U = 1.7 eV on Mn: Mn, majority 1.00 × 3, 0.99 × 2 and minority 0.10, 0.07, 0.03, 0.02 × 2.", "The band gap is direct, at Γ."]}, "run_times": {"relaxation_and_ground_state": ["The learned potential PET-OMat, first guess at the structure, which DFT may not use (38 atoms): 15 s on 4 vCPUs (AMD EPYC).", "r²SCAN+U single point, 3 runs (38 atoms, spin-polarised): from 28 s (24 k-points) to 40 s (32 k-points, light settings) on 4 vCPUs (AMD EPYC), summing to 97 s.", "r²SCAN+U single point, 18 runs (spin-polarised): from 11 s (38 atoms, 54 k-points, light settings) to 38 s (76 atoms, 3×3×3 k-mesh, light settings) on 16 vCPUs, summing to 7.5 min.", "r²SCAN+U relaxation (38 atoms, 24 k-points, spin-polarised, 5 steps): 19 s on 16 vCPUs (AMD EPYC).", "r²SCAN+U single point with band energies, 2 runs (38 atoms, 80 k-points, spin-polarised): 33 s (bands at 22 k-points) and 48 s (bands at 50 k-points) on 16 vCPUs (AMD EPYC).", "Together these used 2.6 vCPU-hours."]}}